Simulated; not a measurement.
{"formula": "Ba2CuSi", "space_group": "R3m", "property": "one free layer's structure and bands, and the energy to peel it off the crystal", "method": {"name": "r²SCAN+rVV10", "program": "dft", "known_error": "Layers with moments or a Hubbard U are all but untested against measurement, and in our tests of r²SCAN+rVV10 on others its exfoliation energies lay within the wide scatter of measurements for three crystals and 35% under the one measurement for a fourth, and of gapless layers only graphene has been compared, whose work function it put 0.3 eV too low."}, "notes": ["The layer's values leave out spin–orbit coupling.", "r²SCAN can give a metal moments that the real one lacks, so the layer's may be false, and so may the bands that it has with them.", "The layer was relaxed with about 14 Å of vacuum between its images, keeping its symmetry, and wasn't tested for distortions or unstable vibrations. Its cell is converged to about 0.3% by its stress, with any steps made between relaxations in fixed cells.", "The space group and the ground state are the bulk crystal's, as are the sizes of the errors in the later notes, though their warnings about the method hold for the layer too."], "caution": "Some of these results are doubtful; see the notes after them.", "structure": {"free_layer": {"layer_group_in_its_standard_setting": "p-6m2", "cell": {"a": 4.39, "b": 4.39, "gamma": 120.0}, "columns": ["element", "x", "y", "height_Å"], "atoms": [["Ba", 0.0, 0.0, -2.084], ["Ba", 0.0, 0.0, 2.084], ["Cu", 0.3333, 0.6667, 0.0], ["Si", 0.6667, 0.3333, 0.0]], "relaxed_in": "r²SCAN+rVV10"}, "bulk_crystal": {"cell": {"a": 4.355, "c": 26.363}, "sites": [["Ba", "3a", 0, 0, 0], ["Ba", "3a", 0, 0, 0.1627], ["Cu", "3a", 0, 0, 0.4147], ["Si", "3a", 0, 0, 0.7482]], "relaxed_in": "r²SCAN+rVV10", "starting_structure": "a calculated one from the Open Quantum Materials Database"}}, "values": {"exfoliation_energy_meV_per_Å2": 39.5, "exfoliation_energy_meV_per_atom": 162, "layer_band_gap_eV": 0.0, "layer_states_at_fermi_level_per_eV_per_atom": 0.64, "layer_work_function_eV": 3.01, "layer_magnetic_order": "ferromagnetic", "layer_net_moment_μB_per_formula_unit": 0.91, "layer_thickness_between_outermost_nuclei_Å": 4.17, "layer_strain_when_freed_percent": 0.8, "layer_spacing_in_the_crystal_Å": 8.79, "shortest_contact_between_layers_Å": 5.15}, "ground_state": {"method": "r²SCAN+rVV10", "program": "dft", "energy_above_hull_meV_per_atom": 44, "magnetic_order": "none"}, "notes_on_the_results": {"notes": ["Those differ slightly, which adds to the error of any difference between the runs, and can by itself fail a check.", "Unlike the crystal, the free layer has moments, from a start with parallel spins, which alone was tried.", "The shortest contact between the crystal's layers is Ba–Ba, which may be partly a chemical bond, unlike those in the van der Waals crystals of our tests."]}, "run_times": {"this_property": ["r²SCAN+rVV10 single point (4 atoms, 1,352 k-points): 55 s on 4 vCPUs (AMD EPYC).", "r²SCAN+rVV10 single point (4 atoms, 1,352 k-points): 27 s on 16 vCPUs (AMD EPYC).", "r²SCAN+rVV10 single point, 4 runs (4 atoms, 169 k-points, cell with vacuum): from 26 s to 72 s (spin-polarised) on 4 vCPUs (AMD EPYC), summing to 3.9 min.", "r²SCAN+rVV10 relaxation in a fixed cell, 3 runs (4 atoms, 169 k-points, spin-polarised, cell with vacuum): from 44 s (3 steps) to 55 s (4 steps) on 16 vCPUs, summing to 2.4 min.", "r²SCAN+rVV10 single point with band energies (4 atoms, 169 k-points, bands at 90 k-points, spin-polarised, cell with vacuum): 40 s on 16 vCPUs (AMD EPYC).", "Together these used 76 vCPU-minutes."]}}